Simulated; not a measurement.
{"formula": "ZrO2", "space_group": "Pbca", "property": "point defect", "of": {"defect": "N on O's site", "site": ["O", "8c", 0.0021, 0.0222, 0.7388]}, "method": {"name": "r²SCAN supercell at one k-point, searched from several starting structures in PBEsol, relaxed in VASP, given its energies by single points in our DFT code, corrected for its size, and set against HSE06's band edges", "program": "VASP 6.6.1 for the supercells' structures, with our DFT code for their energies, our DFT code for the band edges and the permittivity, and pydefect 0.10.1 for the correction", "known_error": "Twenty-four acceptors' levels were 0.26 eV from measured ones on average, and mostly too deep; formation energies were 0.5 eV off for Schottky and Frenkel pairs, nearly all in halides, and a like calculation of neutral oxygen vacancies was 0.8 eV off. All those tests but the oxygen vacancies' had VASP's energies for the supercells, and not our DFT code's. The cells weren't relaxed again in our DFT code, which would usually change the energies only slightly. A capture's relaxation and emission peak are more sensitive to that."}, "notes": ["No charge more positive than +3 was calculated, though it may reach one, so a level may be missing, and the formation energy too high. Only the nearest neighbours are listed, so longer bonds may be left out. HSE06 often makes so wide a gap too narrow, by a few tenths of an eV or, in the widest, by over 2 eV, so levels may lie further from one edge or both than is given, and one just inside the true gap may be missed. The edges' error also passes into the formation energies of charged states, and of those with a shallow or localised carrier.", "The remaining notes are on the crystal's structure and ground state.", "The gap in r²SCAN is typically 20 to 30% too narrow, by our tests."], "structure": {"cell": {"a": 5.099, "b": 10.092, "c": 5.27}, "sites": [["Zr", "8c", 0.247, 0.1156, 0.0342], ["O", "8c", 0.0021, 0.0222, 0.7388], ["O", "8c", 0.1277, 0.7104, 0.3742]], "relaxed_in": "r²SCAN", "starting_structure": "a calculated one from the Materials Project"}, "values": {"host_band_gap_eV": 5.38, "stable_charges": null, "transition_levels": [{"charges": "+3/+2", "above_valence_band_eV": null, "below_conduction_band_eV": null}, {"charges": "+2/-1", "above_valence_band_eV": null, "below_conduction_band_eV": null}], "formation_energy_with_fermi_level_at_valence_band_top_eV": {"+3": null, "+2": null, "+1": null, "0": 2.51, "-1": 4.19}, "formation_energy_with_fermi_level_in_mid_gap_eV": 1.5, "growth_for_these_energies": {"favours_the_defect": "most", "chemical_potentials_from_elements_at_0_K_eV": {"N": -1.03, "O": -4.11}, "in_equilibrium_with": ["N₂ gas at 1000 K and 1 bar", "solid Zr₄O₅N₂ from the Materials Project"]}, "unpaired_electrons": {"+3": null, "+2": null, "-1": 0}, "capture_of_a_carrier": {"charge_before": 0, "captures": "electron", "zero_phonon_line_eV": 3.7, "relaxation_energy_eV": 1.19, "mean_phonon_energy_meV": 57, "huang_rhys_factor": null, "classical_barrier_to_nonradiative_capture_eV": null, "emission_peak_if_radiative_eV": 2.51, "emission_width_at_300_K_eV": 0.69}}, "ground_state": {"method": "r²SCAN", "program": "our DFT code", "energy_above_hull_meV_per_atom": 13, "magnetic_order": "none"}, "notes_on_the_results": {"notes": ["Charges from +3 to −1 were calculated, in a supercell of 96 atoms whose images lie 10.5 Å apart. There, at one mean-value k-point, away from Γ, VASP relaxed 17 defect structures with PBEsol, and then, with r²SCAN, the best at each charge that the defect held. A relaxation stops, often at its first step in the second functional, once it is predicted to gain under 4 meV more in the first or 8 meV in the second, and that gain is counted. One that runs out of steps may have up to 50 meV left. The size correction (after Kumagai and Oba) uses a static permittivity of 22 to 28 by axis. Of two sites it is on the one that is lowest at a charge of −1, by 0.35 eV in PBEsol. Its other charges were started only there, and on another site its levels may differ.", "Aligned by the mean electrostatic potential, HSE06's valence-band top lies 0.73 eV below r²SCAN's, and its conduction-band bottom 0.37 eV above r²SCAN's, whose gap is 4.27 eV with the supercell's settings. Unless it is said below, a deep level stays put while those edges move, so its depth changes by that edge's shift.", "The formation energies and levels are from single points in our DFT code with r²SCAN, at the same k-point, on the structures that VASP relaxed: the perfect cell's and the defect's at charges of +3, +2, +1, 0 and −1. The elements' energies are our DFT code's too, as the chemical potentials are. The structures, the spins, the orbitals that decide which states count and the relaxation that follows a capture are VASP's. So are r²SCAN's own gap and band edges above.", "A charge between +2 and −1 may be stable too.", "At a charge of −1, it has 4 Zr at 2.11 to 2.16 Å and 4 O at 2.57 to 2.61 Å, where O had 4 Zr at 2.16 to 2.23 Å and 4 O at 2.55 Å. At a charge of +2, with one unpaired electron and 81% of the atoms' spin on one N and one O, it has 3 O at 1.38 to 2.71 Å and 2 Zr at 2.14 Å, where O had 4 Zr at 2.16 to 2.23 Å and 4 O at 2.55 Å (of which 2 Zr are now 2.58 to 2.99 Å away and 1 O is now 2.85 Å away), and lies 0.9 Å off the site. At a charge of +3, it has 3 O at 1.42 to 2.75 Å and 2 Zr at 2.17 to 2.36 Å, where O had 4 Zr at 2.16 to 2.23 Å and 4 O at 2.55 Å (of which 2 Zr are now 2.61 to 3.30 Å away and 1 O is now 3.19 Å away), and lies 1.2 Å off the site, and one Zr atom has moved 0.7 Å away from the defect's site.", "At a charge of +1 it or the atoms near it can rearrange, but the best such structure that was found didn't come out stable: it has 4 O at 1.53 to 2.71 Å and 3 Zr at 2.13 to 2.26 Å, where O had 4 Zr at 2.16 to 2.23 Å and 4 O at 2.55 Å (of which 1 Zr is now 2.55 Å away), and lies 0.5 Å off the site.", "At a charge of 0 the defect can capture an electron from the conduction-band bottom, which frees 3.70 eV. The atoms then move, by 2.4 amu^½ Å in mass-weighted distance, and give 1.19 eV to phonons, so the emission peaks at 2.51 eV. Of that relaxation, 0.30 eV is the correction for the cell's size, mostly for the ions' polarisation beyond it. The motion and its forces are only those within the cell. By the forces that set off that motion, the phonons' mean energy is 57 meV. That makes the band 0.61 eV wide at half its height in the cold, and 0.69 eV at 300 K. The classical barrier to capture and the Huang–Rhys factor are too sensitive to the small forces that were left on the initial structure to be given. Any error in HSE06's gap passes into these energies. This capture is at the level (0/−1), 1.68 eV above the valence-band top and 3.70 eV below the conduction-band bottom. That isn't among the levels above, since the state at a charge of 0 didn't come out stable. In that state, with one unpaired electron and 64% of the atoms' spin on one N, it has 4 Zr at 2.18 to 2.29 Å and 4 O at 2.46 to 2.62 Å, where O had 4 Zr at 2.16 to 2.23 Å and 4 O at 2.55 Å. Stiff modes rule the phonons' mean energy, so a Huang–Rhys factor made from it would be a lower bound. In our tests in GaN, this method's emission peaks were 0.15 to 0.9 eV too low.", "N₂ and O₂ are taken as no richer than at 1000 K and 1 bar, and all else is at 0 K. With the Fermi level near enough to the valence-band top, or less than 1.19 eV below the conduction-band bottom, its energy is below zero, so it would form until it had pushed the Fermi level back.", "With two or more holes, this defect may have a lower structure than the search found, since the atoms around it can then bond or move in more ways than were tried. So the values that this is likeliest to change aren't given, and the others are for the structures that were found.", "The remaining notes are on the crystal's structure and ground state.", "The crystal lies 13 meV per atom above another structure of this formula, a measured one (COD 2300296) in space group P2_1/c."]}, "run_times": {"this_property": ["Our DFT code, r²SCAN single point (24 atoms, 48 k-points): 15 s on 4 vCPUs (AMD EPYC).", "Our DFT code, HSE06 single point with band energies (24 atoms, 18 k-points, bands at 3 k-points): 66 s on 16 vCPUs (AMD EPYC).", "Our DFT code, r²SCAN single point with band energies (24 atoms, 64 k-points, bands at 4 k-points): 18 s on 4 vCPUs (AMD EPYC).", "Our DFT code, r²SCAN DFPT Γ-point phonons, permittivity and Born charges with their ground state (24 atoms, 48 k-points, further k-points of its own for the field's response): 71 s on 16 vCPUs (AMD EPYC).", "pydefect, finite-size charge corrections, 20 runs: 2 s each on 4 vCPUs (AMD EPYC), summing to 40 s.", "Our DFT code, r²SCAN single point, 6 runs (96 atoms, 1 k-point): from 44 s (charged cell) to 1.9 min (spin-polarised) on 4 vCPUs (Intel Xeon), summing to 7.0 min.", "Its runs, timed or not, include those on the perfect crystal, and any on an element, but not those behind its hull of competing phases."]}}